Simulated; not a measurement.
{"formula": "Mg(H2SO4)2(HSO4)2", "space_group": "P2_1/c", "property": "Bader charges", "method": {"name": "r²SCAN+rVV10, with Bader's analysis of the density", "program": "our DFT code", "known_error": "In our tests on over 100 crystals, our DFT code's and VASP's mean charges of an element differed by 0.01 e in the median, and by about 0.3 e at most, in perchlorates, where our DFT code's match a calculation with all the electrons."}, "notes": ["Sites are numbered by element in the order of the structure's list, and are given only where an element's atoms differ by 0.05 e or more.", "A Bader charge is not an oxidation state: in a salt it's usually smaller, and in an alloy it also counts how the atoms share the space.", "Our own script averages the atoms' charges, and gives any maximum of the density on a bond between two like atoms of a non-metal or metalloid to those atoms.", "The remaining notes are on the crystal's structure and ground state.", "The gap in r²SCAN+rVV10 is typically 20 to 30% too narrow, by our tests."], "values": {"mean_charges_e": {"Mg": 1.8, "H": 0.68, "S": 4.09, "O": -1.39}, "charges_of_unlike_sites_e": {"O1": -1.44, "O2": -1.33, "O3": -1.39, "O4": -1.46, "O5": -1.32, "O6": -1.45, "O7": -1.33, "O8": -1.4}, "mean_basin_volumes_Å3": {"Mg": 4.6, "H": 1.3, "S": 3.5, "O": 16.2}}, "structure": {"cell": {"a": 5.054, "b": 15.199, "c": 7.693, "beta": 104.6}, "sites": [["Mg", "2a", 0, 0, 0], ["H", "4e", 0.1727, 0.2316, 0.7982], ["H", "4e", 0.2797, 0.5246, 0.09], ["H", "4e", 0.4403, 0.7385, 0.8597], ["S", "4e", 0.1344, 0.6664, 0.2485], ["S", "4e", 0.4195, 0.085, 0.7593], ["O", "4e", 0.0219, 0.1075, 0.1697], ["O", "4e", 0.0531, 0.2354, 0.3649], ["O", "4e", 0.2891, 0.6286, 0.1337], ["O", "4e", 0.2881, 0.0578, 0.8976], ["O", "4e", 0.2742, 0.0412, 0.5786], ["O", "4e", 0.2922, 0.5623, 0.6989], ["O", "4e", 0.3228, 0.7167, 0.4044], ["O", "4e", 0.3745, 0.1794, 0.7185]], "relaxed_in": "r²SCAN+rVV10", "starting_structure": "a measured one from the Crystallography Open Database"}, "ground_state": {"method": "r²SCAN+rVV10", "program": "our DFT code", "energy_above_hull_meV_per_atom": 0, "magnetic_order": "none"}, "run_times": {"this_property": ["Our DFT code, r²SCAN+rVV10 single point with Bader charges (54 atoms, 72 k-points): 41 s on 16 vCPUs (AMD EPYC)."]}}